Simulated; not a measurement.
{"formula": "SrPaF6", "space_group": "Fm-3m", "property": "orbital make-up of the electronic states", "method": {"name": "r²SCAN, with Löwdin's projections of the states", "program": "our DFT code", "known_error": "In our tests on 61 crystals, our DFT code and VASP agreed within 0.05 eV on a centre and 1 point on a share nine times in ten, but another choice of orbitals often changes a share by 10 to 60% of itself, and typically moves a centre by 0.1 eV, or by 0.3 for an early metal's d and 0.7 for a metal's p."}, "notes": ["Our DFT code projects the states on free atoms' orbitals, made orthogonal by Löwdin's method, and our own script averages over energy, so counts and shares are approximate.", "A shell's centre is the mean energy of the middle 80% of its filled states, over all its element's atoms, and its marks are the means around their 10% and 90% points. Its count includes its share of the bonds, so a formally empty shell has one too.", "What a shell has below the lowest energy that is counted, as in the 2s bands of N, O and F, is left out, so its count can be short.", "Energies are from the valence-band top, and states are counted down to −12 eV. A shell may have gaps between its marks, so its centre is a mean and needn't be a level. Weight in a distant band can pull a mark far out, and the centre too.", "In reality the 5f states of Pa are much changed by spin–orbit coupling and by correlation, which are left out, so their figures are only a rough guide.", "The shares of the highest filled and the lowest empty state are means over any states that are degenerate with them. Those within 0.3 eV can differ, since a flatter band nearby can outweigh that state.", "The rest of the states lies in shells that aren't named, such as most elements' outer s, or in no orbital, as between the atoms. Most metals' empty p shells aren't projected on, so their neighbours' counts and shares take in part of that weight.", "The empty d shell of Sr is projected on for the shares, and not for the counts.", "The d shells of Sr and Pa are wide enough to take in part of the neighbours' states, so their weight in the filled states can be too high.", "The remaining notes are on the crystal's structure and ground state.", "Few compounds of Pa have been made, so a missing competing phase is likelier than usual.", "A partly filled 5f shell has several states in r²SCAN, and a calculation can end in one that is up to 0.1 eV per atom above the lowest, with another gap and another ranking of the magnetic orders.", "r²SCAN puts the filled 5f levels of protactinium too high and the empty ones too low, so the real gap may be much wider than r²SCAN's, as it was by 1.5 to 2 eV in our tests of three dioxides.", "With spin–orbit coupling a gap in r²SCAN is usually too narrow, so it needn't be nearer the real one than the gap without.", "r²SCAN can choose the wrong magnetic order, or give one to a crystal that really has none."], "caution": "The crystal's structure or ground state is in some doubt; see the notes after the results.", "structure": {"cell": {"a": 9.239}, "sites": [["Sr", "4a", 0, 0, 0], ["Pa", "4b", 0.5, 0.5, 0.5], ["F", "24e", 0.2616, 0, 0]], "relaxed_in": "r²SCAN", "starting_structure": "a calculated one from the Alexandria database"}, "values": {"filled_shells": {"Pa 6d": {"electrons_per_atom": 1.1, "centre_eV": -7.16, "lower_mark_eV": -7.9, "upper_mark_eV": -6.9}, "Pa 5f": {"electrons_per_atom": 1.7, "centre_eV": -2.58, "lower_mark_eV": -6.7, "upper_mark_eV": 0.0}, "F 2p": {"electrons_per_atom": 5.5, "centre_eV": -6.51, "lower_mark_eV": -7.5, "upper_mark_eV": -5.9}}, "shares_within_0.3_eV_of_the_valence_band_top_percent": {"Pa 5f": 100}, "shares_within_0.3_eV_of_the_conduction_band_bottom_percent": {"Pa 5f": 93, "F 2p": 5, "the rest": 2}, "shares_of_the_highest_filled_state_percent": {"Pa 5f": 100}, "shares_of_the_lowest_empty_state_percent": {"Pa 5f": 94, "F 2p": 3, "Sr 4d": 2, "the rest": 1}, "other_spins_edge_below_the_valence_band_top_eV": 5.66, "other_spins_edge_above_the_conduction_band_bottom_eV": 0.03, "top_and_bottom_have_opposite_spins": false}, "ground_state": {"method": "r²SCAN", "program": "our DFT code", "energy_above_hull_meV_per_atom": 73, "magnetic_order": "ferromagnetic", "kind_of_order_is_decided_in_this_method": false}, "notes_on_the_results": {"notes": ["The remaining notes are on the crystal's structure and ground state.", "The ground state's moments on protactinium are the spins alone, without the orbital moments that spin–orbit coupling brings. The real moments on protactinium, and their order, may be quite different, or they may vanish.", "The magnetic order is undecided, since the lowest states are too close to rank with confidence."]}, "run_times": {"this_property": ["Our DFT code, r²SCAN single point with density of states, 2 runs (8 atoms, 5×5×5 k-mesh, 11×11×11 k-mesh for the density of states, spin-polarised): 9 to 12 s each on 16 vCPUs (Intel Xeon).", "Of these, the runs added for the analysis of the shells (methods run: r²SCAN) used 3.2 vCPU-minutes.", "Of these, the runs added for the analysis of the band edges (methods run: r²SCAN) used 2.4 vCPU-minutes.", "A calculation may also rest on runs that weren't added for it."]}}